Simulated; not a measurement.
{"formula": "Hf6SnC", "space_group": "R-3", "property": "plasma frequency and Fermi velocity", "method": {"name": "r²SCAN", "program": "The DFT code and BoltzTraP2 26.3.1", "known_error": "In our tests on 28 metals, its plasma frequencies missed the measured ones by 13% in the median and were mostly too high, most of all in the magnets Fe and FeSn, at 1.7 and 2.6 times the measured."}, "notes": ["BoltzTraP2 interpolated the bands from 742 irreducible k-points. The sums over the Fermi surface are at 300 K, without spin–orbit coupling. The plasma frequency is Drude's, unscreened. All electrons are taken to have one mean free path λ, which isn't calculated. Correlations that make electrons heavier are left out."], "values": {"plasma_frequency_eV": 2.42, "rms_fermi_velocity_1e5_m_per_s": 2.69, "resistivity_times_mean_free_path_1e-16_ohm_m2": 23.6, "lowest_plasma_frequency_eV": 2.27, "highest_plasma_frequency_eV": 2.71, "resistivity_times_mean_free_path_along_best_axis_1e-16_ohm_m2": 18.3, "resistivity_times_mean_free_path_along_worst_axis_1e-16_ohm_m2": 27.7}, "structure": {"cell": {"a": 8.565, "c": 7.589}, "sites": [["Hf", "18f", 0.0829, 0.2516, 0.6574], ["Sn", "3a", 0, 0, 0], ["C", "3b", 0, 0, 0.5]], "relaxed_in": "r²SCAN", "starting_structure": "a calculated one from the Alexandria database"}, "ground_state": {"method": "r²SCAN", "program": "dft", "energy_above_hull_meV_per_atom": 76, "magnetic_order": "none"}, "notes_on_the_results": {"notes": ["The plasma frequency is 2.27 eV in the ab plane and 2.71 along c, with a root mean square of 2.42. On their own k-mesh, these sums have 0.62 states per eV and atom at the Fermi level.", "The resistivity times λ is 27.7 × 10⁻¹⁶ Ω m² in the ab plane and 18.3 along c, with a harmonic mean of 23.6."]}, "run_times": {"this_property": ["r²SCAN single point with band energies, 5 runs (8 atoms, 7×7×7 k-mesh): from 7 s (bands at 96 k-points) to 29 s (bands at 742 k-points) on 16 vCPUs (AMD EPYC), summing to 84 s.", "BoltzTraP2, band interpolation and Boltzmann transport, 3 runs (8 atoms, 5 bands): from 2 s (96 irreducible k-points) to 5 s (742 irreducible k-points) on 4 vCPUs (AMD EPYC), summing to 10 s.", "Together these used 23 vCPU-minutes."]}}